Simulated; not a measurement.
{"formula": "Cs2AgLuCl6", "space_group": "Fm-3m", "property": "electric field gradients and quadrupole couplings", "method": {"name": "r²SCAN+rVV10", "program": "dft", "known_error": "In our tests on 74 crystals, 83 quadrupole couplings of various elements lay typically 10% from the measured ones, and within 25% four times in five, though small ones can be far off."}, "notes": ["The gradients are for atoms at rest. Vzz is the tensor's principal value of largest size. A coupling is the size of eQVzz/h, for the isotope's tabulated quadrupole moment Q (Stone, IAEA, INDC(NDS)-0833, 2021).", "Spin–orbit coupling is left out, which can move the gradients at and beside Lu. In our tests it moved some heavy elements' by next to nothing, and Bi's in Bi₂Se₃ by over half.", "The remaining notes are on the crystal's structure and ground state.", "r²SCAN+rVV10 puts Cu's and Ag's filled d levels too high, so such a compound's gap is typically 1 to 2 eV too narrow, and can close."], "values": {"sites": {"Cs": {"Vzz_1e21_V_per_m2": 0.0}, "Ag": {"Vzz_1e21_V_per_m2": 0.0}, "Lu": {"Vzz_1e21_V_per_m2": 0.0}, "Cl": {"Vzz_1e21_V_per_m2": 6.45, "asymmetry": 0.0, "Vzz_axis": "along ⟨100⟩ (along its bonds to Ag and Lu)", "isotope": "35Cl", "quadrupole_coupling_size_MHz": 12.7, "highest_NQR_line_MHz": 6.37}}}, "structure": {"cell": {"a": 10.534}, "sites": [["Cs", "8c", 0.25, 0.25, 0.25], ["Ag", "4a", 0, 0, 0], ["Lu", "4b", 0.5, 0.5, 0.5], ["Cl", "24e", 0.2563, 0, 0]], "relaxed_in": "r²SCAN+rVV10", "starting_structure": "a calculated one from the Materials Project"}, "ground_state": {"method": "r²SCAN+rVV10", "program": "dft", "energy_above_hull_meV_per_atom": 0, "magnetic_order": "none"}, "notes_on_the_results": {"notes": ["Among the atoms of Cl, Vzz lies along 3 different directions.", "By Löwdin's projections, Cl's p orbital along the axis of Vzz holds 1.78 electrons, and the two across it 1.85 each on average. These counts move charge from anions to cations, so they compare only between sites with like neighbours, and to about 0.03 electron. In our tests an imbalance of under 0.2 electron followed the gradient poorly."]}, "run_times": {"this_property": ["r²SCAN+rVV10 single point with electric field gradients (10 atoms, 5×5×5 k-mesh): 22 s on 4 vCPUs (Intel Xeon).", "r²SCAN+rVV10 single point (10 atoms, 5×5×5 k-mesh): 21 s on 4 vCPUs (Intel Xeon).", "Together these used 2.9 vCPU-minutes."]}}